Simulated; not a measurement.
{"formula": "GaSe", "space_group": "R3m", "property": "phonon spectrum", "method": {"name": "harmonic phonons by finite displacements in r²SCAN+rVV10", "program": "The DFT code for the forces and phonopy 4.13 for the interpolation, with our own scripts for the force constants and sums", "known_error": "In our tests of r²SCAN on insulators without moments, the highest optical frequency at Γ, without any longitudinal shift, was typically 1.3% from the measured one (91 crystals) and the entropy at 298 K 1.2% (62), with nine in ten within about 6 and 4%, but one soft polar mode was 30% too low."}, "notes": ["The force constants are from frozen waves at 8 distinct wavevectors, on a superlattice that is at least 15 Å across.", "The LO–TO splitting is from Born charges and ε∞ found by perturbation theory with r²SCAN.", "The sums over the modes are given whether or not the crystal survives to each temperature, and leave out anharmonicity and thermal expansion.", "An instability between the calculated wavevectors could be missed, as could a weak one to a uniform strain.", "The Debye temperature is that of a Debye spectrum with the same mean frequency, and can lie far from the usual one, which rests on the sound waves.", "The dispersion's lines are in the reciprocal axes of the conventional cell, and run from Γ up to the wave that doubles the primitive cell. A point with * is interpolated, which is least sure for the lowest branches, and can make a real mode imaginary. At ζ = 0 the longitudinal modes have their shift for that direction.", "Wavevectors q are in the reciprocal axes of the conventional cell.", "The remaining notes are on the crystal's structure and ground state.", "The gap in r²SCAN+rVV10 is typically 20 to 30% too narrow, by our tests."], "structure": {"cell": {"a": 3.755, "c": 24.095}, "sites": [["Ga", "3a", 0, 0, 0], ["Ga", "3a", 0, 0, 0.1009], ["Se", "3a", 0, 0, 0.2853], ["Se", "3a", 0, 0, 0.4823]], "relaxed_in": "r²SCAN+rVV10", "starting_structure": "a calculated one from the Materials Project"}, "values": {"has_imaginary_modes": false, "highest_frequency_cm-1": 310, "optical_frequencies_at_gamma_cm-1": [59, 59, 135, 209, 209, 213, 213, 239, 310], "frequencies_at_zone_boundary_cm-1": {"q = (0, 0, 3/2)": [19, 19, 35, 57, 57, 129, 208, 208, 214, 214, 247, 310], "q = (1/2, 0, 1/2)": [66, 73, 77, 94, 126, 168, 205, 210, 217, 236, 237, 300], "q = (0, 1/2, 1)": [68, 72, 77, 92, 128, 166, 203, 212, 217, 234, 240, 300]}, "dispersion_cm-1": {"(ζ, 0, 0)": {"ζ = 0": [0, 0, 0, 59, 59, 135, 209, 209, 213, 239, 252, 309], "ζ = 3/8*": [64, 69, 83, 91, 123, 155, 204, 208, 210, 240, 241, 300], "ζ = 3/4": [48, 55, 82, 82, 116, 136, 199, 205, 211, 242, 246, 301], "ζ = 9/8*": [33, 36, 56, 67, 84, 128, 207, 208, 213, 232, 244, 306], "ζ = 3/2": [68, 72, 77, 92, 128, 166, 203, 212, 217, 234, 240, 300]}, "(ζ, ζ, 0)": {"ζ = 0": [0, 0, 0, 59, 59, 135, 209, 209, 213, 239, 252, 309], "ζ = 1/6*": [53, 73, 84, 97, 114, 136, 200, 208, 213, 237, 245, 299], "ζ = 1/4": [72, 72, 98, 117, 123, 152, 203, 214, 219, 229, 235, 296], "ζ = 1/3*": [65, 80, 108, 126, 127, 157, 203, 219, 222, 225, 226, 295], "ζ = 1/2": [68, 72, 77, 92, 128, 166, 203, 212, 217, 234, 240, 300]}, "(0, 0, ζ)": {"ζ = 0": [0, 0, 0, 59, 59, 135, 209, 209, 213, 213, 247, 309], "ζ = 3/8*": [7, 7, 13, 59, 59, 134, 208, 208, 213, 213, 247, 309], "ζ = 3/4*": [13, 13, 24, 58, 58, 132, 208, 208, 214, 214, 247, 309], "ζ = 9/8*": [17, 17, 32, 57, 57, 130, 208, 208, 214, 214, 247, 310], "ζ = 3/2": [19, 19, 35, 57, 57, 129, 208, 208, 214, 214, 247, 310]}}, "density_of_states": {"bin_width_cm-1": 20, "percent_of_modes": [0, 2, 4, 16, 9, 5, 9, 4, 1, 1, 23, 12, 6, 0, 6, 3]}, "mean_frequency_cm-1": 164, "mean_frequency_by_element_cm-1": {"Ga": 173, "Se": 155}, "debye_temperature_of_the_mean_frequency_K": 315, "widest_gap_cm-1": 43, "branch_groups": [{"branches": 6, "range_cm-1": [0, 168], "kinetic_energy_percent": {"Se": 55, "Ga": 45}}, {"branches": 5, "range_cm-1": [198, 252], "kinetic_energy_percent": {"Se": 50, "Ga": 50}}, {"branches": 1, "range_cm-1": [295, 310], "kinetic_energy_percent": {"Ga": 84, "Se": 16}}], "zero_point_energy_meV_per_atom": 30.5, "vibrational_free_energy_meV_per_atom": {"50 K": 30, "100 K": 25, "200 K": 5, "298 K": -26, "600 K": -165, "1000 K": -409}, "vibrational_entropy_J_per_K_mol_atoms": {"50 K": 4.5, "100 K": 12.6, "200 K": 26.0, "298 K": 35.1, "600 K": 51.9, "1000 K": 64.5}, "isochoric_heat_capacity_J_per_K_mol_atoms": {"50 K": 7.9, "100 K": 15.9, "200 K": 21.8, "298 K": 23.4, "600 K": 24.6, "1000 K": 24.8}, "isochoric_specific_heat_at_298_K_J_per_g_K": 0.315, "mean_on_site_force_constant_N_per_m": {"Ga": 152, "Se": 134}, "rms_displacement_along_one_axis_at_298_K_Å": {"Ga": 0.108, "Se": 0.104}, "rms_displacement_along_one_axis_at_0_K_Å": {"Ga": 0.045, "Se": 0.043}, "rms_displacement_by_axis_at_298_K_Å": {"Ga": {"c": 0.118, "perpendicular to c": 0.102}, "Se": {"c": 0.118, "perpendicular to c": 0.096}}}, "measured": ["Measured on GaSe (hexagonal, P63/mmc): Debye temperature 190 K (at 0 K).", "Measured on GaSe (hexagonal, P63/mmc): Debye temperature 190 K (0 K).", "Measured on GaSe (phase not stated): heat capacity 11.594 cal/(mol K), or 24.255 J/(K·mol of atoms) (298 K).", "Measured on GaSe (phase not stated): heat capacity 48.6 J/(mol K) (single crystal, 298.15 K, calorimetry).", "Measured on GaSe (P-6m2): heat capacity 47.9 J/(mol K), or 23.95 J/(K·mol of atoms) (calorimetry 60-300 K).", "Measured: highest zone-centre phonon 307.4 cm⁻¹ (γ, single crystal, 298 K, A1 mode, Raman scattering).", "Measured on GaSe (phase not stated): standard entropy 16.8 cal/(mol K) (298 K)."], "ground_state": {"method": "r²SCAN+rVV10", "program": "dft", "energy_above_hull_meV_per_atom": 0, "magnetic_order": "none"}, "notes_on_the_results": {"notes": ["The optical frequencies at Γ are without the shift of the longitudinal modes, which takes none above the highest.", "The zone's boundary is listed only where a wave doubles the cell. The softest mode there has 52% of its kinetic energy on Se and 48% on Ga, and moves the atoms mostly perpendicular to c."]}, "run_times": {"this_property": ["r²SCAN+rVV10 single point, 29 runs: from 39 s (4 atoms, 256 k-points) to 3.0 min (8 atoms, 128 k-points) on 4 vCPUs (AMD EPYC), summing to 54 min.", "r²SCAN+rVV10 single point, 28 runs (16 atoms, 64 k-points): 44 to 78 s each on 16 vCPUs, summing to 26 min.", "r²SCAN DFPT permittivity and Born charges with their ground state (4 atoms, 256 k-points, 1,176-point k-mesh for the field's response in a reduced basis): 5.2 min on 4 vCPUs (AMD EPYC).", "phonopy, phonon spectrum and thermal properties from given force constants (4 atoms): 2 s on 4 vCPUs (AMD EPYC).", "phonopy, phonon density of states from given force constants (4 atoms): 2 s on 4 vCPUs (AMD EPYC).", "phonopy, phonon dispersion from given force constants (4 atoms): 1 s on 4 vCPUs (AMD EPYC).", "Together these used 11 vCPU-hours."]}}